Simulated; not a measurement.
{"series": "Capture at the (0/-1) level of interstitial O, in several hosts", "what_changes": "the host", "about": "These values are gathered from the members' own records, and the series may have further members that aren't given here. A pair of members is compared in the methods that have both. The methods disagree on it if two put it in opposite orders, each by more than any stated margin, and it's otherwise too close to tell if one is within that margin. Signs are counted likewise. A percentage is null where the mean size is within the margin. Agreement between methods doesn't show that they're right.", "quantities": [{"quantity": "the level above the valence band, in eV", "methods_and_checks": ["DFT, in supercells of 120 to 224 sites, with the screened hybrid HSE06, r²SCAN with 1/ε∞ of exact exchange (DD-r²SCAN), the middle-range hybrid HISS and plain r²SCAN. Each has its own band edges and its own curves, along the line between the two charges' minima. A small v is a vacancy. HSE06's levels passed their lab check, missing 55 measured ones, mostly in Si, Ge and GaN, by 0.13 eV on average (10% of the gap), while HISS's and r²SCAN's failed it. HSE06's differences within a host missed by 0.14 eV, nearly their own mean size, its only three in oxides were about 0.4 eV too shallow, and no gate oxide or silicon nitride was checked."], "members": [{"member": "O_i in β-Ga₂O₃", "note": "-1 is never the stable charge. Its own record has further notes.", "HSE06": 3.52, "DD-r²SCAN": 4.12, "HISS": 4.32, "r²SCAN": 2.37}, {"member": "O_i in monoclinic ZrO₂", "note": "-1 is never the stable charge. Its own record has further notes.", "HSE06": 2.95, "DD-r²SCAN": 3.19, "HISS": 3.57, "r²SCAN": 1.99}, {"member": "O_i in wurtzite AlN", "note": "-1 is never the stable charge. Its own record has further notes.", "HSE06": 3.95, "DD-r²SCAN": 4.35, "HISS": 4.53, "r²SCAN": 3.16}, {"member": "O_i in Hf₀.₅Zr₀.₅O₂ in hafnia's polar orthorhombic form, with Hf and Zr in alternate (001) planes", "note": "-1 is never the stable charge. Its own record has further notes.", "HSE06": 2.89, "DD-r²SCAN": 3.11, "HISS": 3.56, "r²SCAN": 1.85}, {"member": "O_i in monoclinic HfO₂", "note": "-1 is never the stable charge. Its own record has further notes.", "HSE06": 2.89, "DD-r²SCAN": 3.2, "HISS": 3.5, "r²SCAN": 1.92}, {"member": "O_i in β-Si₃N₄", "note": "-1 is never the stable charge. Its own record has further notes.", "HSE06": 2.53, "DD-r²SCAN": 2.91, "HISS": 3.04, "r²SCAN": 1.71}, {"member": "O_i in polar orthorhombic HfO₂", "note": "-1 is never the stable charge. Its own record has further notes.", "DD-r²SCAN": 3.16, "HISS": 3.57, "r²SCAN": 1.86}, {"member": "O_i in rock-salt MgO", "note": "-1 is never the stable charge. Its own record has further notes.", "HSE06": 5.2, "DD-r²SCAN": 6.22, "HISS": 5.92, "r²SCAN": 4.23}, {"member": "O_i in α-quartz SiO₂", "note": "Its own record has further notes.", "HSE06": 4.14, "DD-r²SCAN": 5.82, "HISS": 4.94, "r²SCAN": 3.09}, {"member": "O_i in α-Al₂O₃", "note": "-1 is never the stable charge. Its own record has further notes.", "HSE06": 4.68, "DD-r²SCAN": 5.71, "HISS": 5.42, "r²SCAN": 3.69}]}, {"quantity": "the mean of the two charges' relaxation energies, in eV", "methods_and_checks": ["DFT, in supercells of 120 to 224 sites, with the screened hybrid HSE06, r²SCAN with 1/ε∞ of exact exchange (DD-r²SCAN), the middle-range hybrid HISS and plain r²SCAN. Each has its own band edges and its own curves, along the line between the two charges' minima. A small v is a vacancy. These missed their lab check: 20 in HSE06, mostly in GaN, were too large by 0.17 eV on average (53% of their mean), as an offset and not a factor, though changes within a host were good to 28%."], "members": [{"member": "O_i in β-Ga₂O₃", "note": "-1 is never the stable charge. Its own record has further notes. HSE06's, DD-r²SCAN's, HISS's and r²SCAN's rest on an extended curve.", "DD-r²SCAN": 4.05, "HISS": 4.4}, {"member": "O_i in monoclinic ZrO₂", "note": "-1 is never the stable charge. Its own record has further notes. HSE06's, DD-r²SCAN's, HISS's and r²SCAN's rest on an extended curve.", "HSE06": 3.32, "DD-r²SCAN": 3.46, "HISS": 3.87, "r²SCAN": 2.75}, {"member": "O_i in wurtzite AlN", "note": "-1 is never the stable charge. Its own record has further notes. HSE06's, DD-r²SCAN's, HISS's and r²SCAN's rest on an extended curve.", "HSE06": 3.66, "DD-r²SCAN": 3.84, "HISS": 4.12, "r²SCAN": 3.31}, {"member": "O_i in Hf₀.₅Zr₀.₅O₂ in hafnia's polar orthorhombic form, with Hf and Zr in alternate (001) planes", "note": "-1 is never the stable charge. Its own record has further notes. HSE06's, DD-r²SCAN's, HISS's and r²SCAN's rest on an extended curve.", "HSE06": 3.41, "DD-r²SCAN": 3.51, "HISS": 3.94, "r²SCAN": 2.82}, {"member": "O_i in monoclinic HfO₂", "note": "-1 is never the stable charge. Its own record has further notes. HSE06's, DD-r²SCAN's, HISS's and r²SCAN's rest on an extended curve.", "HSE06": 3.43, "DD-r²SCAN": 3.51, "HISS": 3.84, "r²SCAN": 2.77}, {"member": "O_i in β-Si₃N₄", "note": "-1 is never the stable charge. Its own record has further notes. HSE06's, HISS's and r²SCAN's rest on an extended curve. In r²SCAN the relaxation energy of O_i(0) is from a calculated point that the curves leave out, where the carrier has partly spread.", "HSE06": 3.31, "DD-r²SCAN": 3.45, "HISS": 3.82}, {"member": "O_i in polar orthorhombic HfO₂", "note": "-1 is never the stable charge. Its own record has further notes. HSE06's, DD-r²SCAN's, HISS's and r²SCAN's rest on an extended curve.", "HSE06": 3.44, "DD-r²SCAN": 3.56, "HISS": 3.97, "r²SCAN": 2.86}, {"member": "O_i in rock-salt MgO", "note": "-1 is never the stable charge. Its own record has further notes. HSE06's, DD-r²SCAN's, HISS's and r²SCAN's rest on an extended curve.", "DD-r²SCAN": 3.92, "HISS": 4.03}, {"member": "O_i in α-quartz SiO₂", "note": "Its own record has further notes. HSE06's, DD-r²SCAN's, HISS's and r²SCAN's rest on an extended curve.", "HSE06": 4.92, "DD-r²SCAN": 5.17, "HISS": 5.4, "r²SCAN": 4.25}, {"member": "O_i in α-Al₂O₃", "note": "-1 is never the stable charge. Its own record has further notes. HSE06's, DD-r²SCAN's, HISS's and r²SCAN's rest on an extended curve.", "HSE06": 3.89, "DD-r²SCAN": 4.19, "HISS": 4.34, "r²SCAN": 3.45}]}, {"quantity": "the classical barrier to capturing an electron, in eV, where the level is in the gap and the curves give one under 2.5", "methods_and_checks": ["DFT, in supercells of 120 to 224 sites, with the screened hybrid HSE06, r²SCAN with 1/ε∞ of exact exchange (DD-r²SCAN), the middle-range hybrid HISS and plain r²SCAN. Each has its own band edges and its own curves, along the line between the two charges' minima. A small v is a vacancy. These missed their lab check: half of 16 in HSE06 were 0.12 to 2.3 eV where the measured activation energy is under 0.09, so a high one doesn't show that the real capture is slow."], "members": [{"member": "O_i in β-Ga₂O₃", "note": "-1 is never the stable charge. Its own record has further notes. HSE06's and r²SCAN's rest on an extended curve."}, {"member": "O_i in monoclinic ZrO₂", "note": "-1 is never the stable charge. Its own record has further notes. HSE06's, DD-r²SCAN's, HISS's and r²SCAN's rest on an extended curve."}, {"member": "O_i in wurtzite AlN", "note": "-1 is never the stable charge. Its own record has further notes. HSE06's, DD-r²SCAN's, HISS's and r²SCAN's rest on an extended curve."}, {"member": "O_i in Hf₀.₅Zr₀.₅O₂ in hafnia's polar orthorhombic form, with Hf and Zr in alternate (001) planes", "note": "-1 is never the stable charge. Its own record has further notes. HSE06's, DD-r²SCAN's, HISS's and r²SCAN's rest on an extended curve.", "DD-r²SCAN": 0.05, "r²SCAN": 0.07}, {"member": "O_i in monoclinic HfO₂", "note": "-1 is never the stable charge. Its own record has further notes. HSE06's and DD-r²SCAN's rest on an extended curve.", "DD-r²SCAN": 0.04, "r²SCAN": 0.07}, {"member": "O_i in β-Si₃N₄", "note": "-1 is never the stable charge. Its own record has further notes. HSE06's, DD-r²SCAN's, HISS's and r²SCAN's rest on an extended curve.", "HSE06": 0.04, "DD-r²SCAN": 0.0, "HISS": 0.05, "r²SCAN": 0.01}, {"member": "O_i in polar orthorhombic HfO₂", "note": "-1 is never the stable charge. Its own record has further notes. HSE06's, DD-r²SCAN's, HISS's and r²SCAN's rest on an extended curve.", "HSE06": 0.05, "DD-r²SCAN": 0.01, "HISS": 0.08, "r²SCAN": 0.02}, {"member": "O_i in rock-salt MgO", "note": "-1 is never the stable charge. Its own record has further notes. HSE06's is 0.2 to 0.4, by where the extension begins. DD-r²SCAN's rests on an extended curve."}, {"member": "O_i in α-quartz SiO₂", "note": "Its own record has further notes. HSE06's, HISS's and r²SCAN's rest on an extended curve."}, {"member": "O_i in α-Al₂O₃", "note": "-1 is never the stable charge. Its own record has further notes. HSE06's, DD-r²SCAN's, HISS's and r²SCAN's rest on an extended curve.", "HSE06": 0.07, "DD-r²SCAN": 0.01, "HISS": 0.05, "r²SCAN": 0.03}]}, {"quantity": "the classical barrier to capturing a hole, in eV, where the level is in the gap and the curves give one under 2.5", "methods_and_checks": ["DFT, in supercells of 120 to 224 sites, with the screened hybrid HSE06, r²SCAN with 1/ε∞ of exact exchange (DD-r²SCAN), the middle-range hybrid HISS and plain r²SCAN. Each has its own band edges and its own curves, along the line between the two charges' minima. A small v is a vacancy. These missed their lab check: half of 16 in HSE06 were 0.12 to 2.3 eV where the measured activation energy is under 0.09, so a high one doesn't show that the real capture is slow."], "members": [{"member": "O_i in β-Ga₂O₃", "note": "-1 is never the stable charge. Its own record has further notes.", "r²SCAN": 0.02}, {"member": "O_i in monoclinic ZrO₂", "note": "-1 is never the stable charge. Its own record has further notes.", "HSE06": 0.0, "DD-r²SCAN": 0.01, "HISS": 0.0, "r²SCAN": 0.03}, {"member": "O_i in wurtzite AlN", "note": "-1 is never the stable charge. Its own record has further notes."}, {"member": "O_i in Hf₀.₅Zr₀.₅O₂ in hafnia's polar orthorhombic form, with Hf and Zr in alternate (001) planes", "note": "-1 is never the stable charge. Its own record has further notes.", "HSE06": 0.0, "DD-r²SCAN": 0.01, "HISS": 0.0, "r²SCAN": 0.02}, {"member": "O_i in monoclinic HfO₂", "note": "-1 is never the stable charge. Its own record has further notes.", "HSE06": 0.0, "DD-r²SCAN": 0.01, "HISS": 0.0, "r²SCAN": 0.03}, {"member": "O_i in β-Si₃N₄", "note": "-1 is never the stable charge. Its own record has further notes. r²SCAN's rests on an extended curve.", "HSE06": 0.01, "DD-r²SCAN": 0.0, "HISS": 0.01, "r²SCAN": 0.05}, {"member": "O_i in polar orthorhombic HfO₂", "note": "-1 is never the stable charge. Its own record has further notes.", "HSE06": 0.0, "DD-r²SCAN": 0.01, "HISS": 0.0, "r²SCAN": 0.02}, {"member": "O_i in rock-salt MgO", "note": "-1 is never the stable charge. Its own record has further notes."}, {"member": "O_i in α-quartz SiO₂", "note": "Its own record has further notes.", "HSE06": 0.09, "r²SCAN": 0.02}, {"member": "O_i in α-Al₂O₃", "note": "-1 is never the stable charge. Its own record has further notes."}]}]}